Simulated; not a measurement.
{"formula": "CuAuGa2O4", "space_group": "P-6m2", "property": "point defect", "of": {"defect": "interstitial O"}, "method": {"name": "r²SCAN supercell at one k-point, searched from several starting structures in PBEsol, corrected for its size, and set against HSE06's band edges", "program": "VASP 6.6.1, with our DFT code for the band edges and the permittivity, and pydefect 0.10.1 for the correction"}, "notes": ["Charges from 0 to −2 were calculated, in a supercell of 96 atoms whose images lie 10.3 Å apart. There, at one mean-value k-point, away from Γ, VASP relaxed twelve defect structures with PBEsol, and then, with r²SCAN, the best at each charge that the defect held. A relaxation stops, often at its first step in the second functional, once it is predicted to gain under 4 meV more in the first or 8 meV in the second, and that gain is counted. One that runs out of steps may have up to 50 meV left. The size correction (after Kumagai and Oba) uses a static permittivity of 8.1 to 12.3 by axis.", "Each charge's spin was chosen at a k-point that splits degenerate levels, and in PBEsol unless another came close there, so a higher one may be the true one. Only its likeliest places were calculated, so a lower one may have been missed. Only the nearest neighbours are listed, so longer bonds may be left out.", "The remaining notes are on the crystal's structure and ground state.", "r²SCAN binds monovalent Cu in oxides too weakly against divalent Cu and the metal, by about 0.1 eV for each Cu atom in our test against measurement. So it makes Cu₂O unstable against CuO and Cu, though the real one is stable.", "r²SCAN puts Cu's and Ag's filled d levels too high, so such a compound's gap is typically 0.8 to 1.5 eV too narrow, and can close."], "caution": "Some of these results are doubtful; see the notes after them.", "structure": {"cell": {"a": 2.986, "c": 11.879}, "sites": [["Cu", "1a", 0, 0, 0], ["Au", "1d", "1/3", "2/3", 0.5], ["Ga", "2i", "2/3", "1/3", 0.2402], ["O", "2g", 0, 0, 0.1556], ["O", "2h", "1/3", "2/3", 0.3236]], "relaxed_in": "r²SCAN", "starting_structure": "a calculated one from the Open Quantum Materials Database"}, "values": {"host_band_gap_eV": 1.49, "stable_charges": [0], "further_charges_may_be_stable": true, "transition_levels": [], "formation_energy_with_fermi_level_at_valence_band_top_eV": {"0": 1.36, "-1": 2.87}, "formation_energy_with_fermi_level_in_mid_gap_eV": 1.36, "growth_for_these_energies": {"favours_the_defect": "most", "chemical_potentials_from_elements_at_0_K_eV": {"O": -1.1}, "in_equilibrium_with": ["the phases into which the crystal would decompose, in its place", "O₂ gas at 1000 K and 1 bar"]}, "opposite_growth": {"chemical_potentials_from_elements_at_0_K_eV": {"O": -1.4}, "in_equilibrium_with": ["the phases into which the crystal would decompose, in its place", "elemental Au", "solid CuO from the Materials Project", "solid CuAu₂ from Alexandria"], "adds_to_formation_energy_eV": 0.3}, "unpaired_electrons": {"0": 2}}, "ground_state": {"method": "r²SCAN", "program": "our DFT code", "energy_above_hull_meV_per_atom": 77, "magnetic_order": "none"}, "notes_on_the_results": {"notes": ["Aligned by the mean electrostatic potential, HSE06's valence-band top lies 0.51 eV below r²SCAN's, and its conduction-band bottom 0.31 eV above r²SCAN's, whose gap is 0.67 eV with the supercell's settings. These values leave out spin–orbit coupling, which narrows the ground state's gap by 0.09 eV. Unless it is said below, a deep level stays put while those edges move, so its depth changes by that edge's shift.", "The defect is neutral at every Fermi level, with no level in the gap. No negative state was found to be stable in the gap (though the crossing (0/−1) lies only 0.02 eV inside the conduction band).", "At a charge of 0, with two unpaired electrons and 77% of the atoms' spin on one O and three Cu, it has 3 Cu at 1.87 Å.", "These energies put the crystal 77 meV per atom above its competing phases of other formulas, so it is taken as level with them, which narrows the chemical potentials' range or fixes them. From its element at 0 K, whatever else that would form, it costs 1.10 eV less.", "No run was made at a positive charge, since the search stops where PBEsol shows no level of the defect's own for more holes, so such a state isn't ruled out.", "With the Fermi level at the valence-band top, the formation energy is 6.63 eV at a charge of −2. By these runs that charge is never stable, and in a larger cell the defect may not keep it.", "O₂ is taken as no richer than at 1000 K and 1 bar, and all else is at 0 K. No growth is in equilibrium with so unstable a crystal. Its own atoms' chemical potentials are on average 0.08 eV higher than those that are used, and one element's may be many times that, which would shift the formation energies, but not the levels."], "on_the_method": {"known_error": "This sort of defect wasn't checked systematically, but donors' levels deeper than 0.1 eV were 0.4 eV from measured ones on average, and anion vacancies' 0.6 eV; formation energies were 0.5 eV off for Schottky and Frenkel pairs, nearly all in halides, and a like calculation of neutral oxygen vacancies was 0.8 eV off."}}, "run_times": {"this_property": ["Our DFT code, r²SCAN single point (8 atoms, 128 k-points): 10 s on 4 vCPUs (Intel Xeon).", "Our DFT code, HSE06 single point with band energies (8 atoms, 243 k-points, bands at 2 k-points): 48 s on 16 vCPUs (Intel Xeon).", "Our DFT code, r²SCAN single point with band energies (8 atoms, 300 k-points, bands at 4 k-points): 9 s on 4 vCPUs (Intel Xeon).", "Our DFT code, r²SCAN DFPT Γ-point phonons, permittivity and Born charges with their ground state (8 atoms, 243 k-points, further k-points of its own for the field's response): 52 s on 16 vCPUs (Intel Xeon).", "pydefect, finite-size charge corrections, 7 runs: 2 to 4 s each on 4 vCPUs (Intel Xeon), summing to 21 s.", "Its runs, timed or not, include those on the perfect crystal, and any on an element, but not those behind its hull of competing phases."]}}